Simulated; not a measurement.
{"formula": "C12H12NaO12Y", "space_group": "C222_1", "property": "orbital make-up of the electronic states", "method": {"name": "r²SCAN+rVV10, with Löwdin's projections of the states", "program": "our DFT code", "known_error": "In our tests on 61 crystals, our DFT code and VASP agreed within 0.05 eV on a centre and 1 point on a share nine times in ten, but another choice of orbitals often changes a share by 10 to 60% of itself, and typically moves a centre by 0.1 eV, or by 0.3 for an early metal's d and 0.7 for a metal's p."}, "notes": ["Our DFT code projects the states on free atoms' orbitals, made orthogonal by Löwdin's method, and our own script averages over energy, so counts and shares are approximate.", "A shell's centre is the mean energy of the middle 80% of its filled states, over all its element's atoms, and its marks are the means around their 10% and 90% points. Its count includes its share of the bonds, so a formally empty shell has one too.", "What a shell has below the lowest energy that is counted, as in the 2s bands of N, O and F, is left out, so its count can be short.", "Energies are from the valence-band top, and states are counted down to −12 eV. A shell may have gaps between its marks, so its centre is a mean and needn't be a level. Weight in a distant band can pull a mark far out, and the centre too.", "The shares of the highest filled and the lowest empty state are means over any states that are degenerate with them. Those within 0.3 eV can differ, since a flatter band nearby can outweigh that state.", "The rest of the states lies in shells that aren't named, such as most elements' outer s, or in no orbital, as between the atoms. Most metals' empty p shells aren't projected on, so their neighbours' counts and shares take in part of that weight.", "The d shell of Y is wide enough to take in part of the neighbours' states, so its weight in the filled states can be too high.", "The remaining notes are on the crystal's structure and ground state.", "The gap in r²SCAN+rVV10 is typically 20 to 30% too narrow, by our tests."], "values": {"filled_shells": {"Y 4d": {"electrons_per_atom": 1.2, "centre_eV": -4.09, "lower_mark_eV": -7.9, "upper_mark_eV": -1.2}, "H 1s": {"electrons_per_atom": 0.5, "centre_eV": -5.89, "lower_mark_eV": -9.1, "upper_mark_eV": -2.4}, "C 2p": {"electrons_per_atom": 2.4, "centre_eV": -4.95, "lower_mark_eV": -9.3, "upper_mark_eV": -0.8}, "O 2p": {"electrons_per_atom": 4.8, "centre_eV": -3.45, "lower_mark_eV": -7.5, "upper_mark_eV": -1.0}}, "shares_within_0.3_eV_of_the_valence_band_top_percent": {"C 2p": 98, "O 2p": 2}, "shares_within_0.3_eV_of_the_conduction_band_bottom_percent": {"C 2p": 73, "O 2p": 21, "H 1s": 1, "Y 4d": 1, "the rest": 4}, "shares_of_the_highest_filled_state_percent": {"C 2p": 99, "O 2p": 1}, "shares_of_the_lowest_empty_state_percent": {"C 2p": 73, "O 2p": 20, "H 1s": 2, "Y 4d": 1, "the rest": 4}}, "structure": {"cell": {"a": 6.786, "b": 30.297, "c": 7.394}, "sites": [["Na", "4b", 0, 0.1416, 0.25], ["Y", "4b", 0, 0.6955, 0.25], ["H", "8c", 0.12, 0.1038, 0.5959], ["H", "8c", 0.1082, 0.0985, 0.912], ["H", "8c", 0.1107, 0.3496, 0.3831], ["H", "8c", 0.1846, 0.0515, 0.2426], ["H", "8c", 0.1847, 0.0306, 0.7616], ["H", "8c", 0.2229, 0.2913, 0.2285], ["C", "4b", 0, 0.4152, 0.25], ["C", "4b", 0, 0.4644, 0.25], ["C", "4b", 0, 0.5561, 0.25], ["C", "4b", 0, 0.605, 0.25], ["C", "8c", 0.0917, 0.2865, 0.3121], ["C", "8c", 0.1084, 0.2431, 0.4128], ["C", "8c", 0.178, 0.4875, 0.2563], ["C", "8c", 0.1784, 0.4668, 0.7454], ["O", "8c", 0.0097, 0.1007, 0.5139], ["O", "8c", 0.043, 0.2419, 0.5707], ["O", "8c", 0.0775, 0.3207, 0.443], ["O", "8c", 0.1595, 0.3949, 0.2837], ["O", "8c", 0.1617, 0.3739, 0.7539], ["O", "8c", 0.1831, 0.2104, 0.3316]], "relaxed_in": "r²SCAN+rVV10", "starting_structure": "a measured one from the Crystallography Open Database"}, "ground_state": {"method": "r²SCAN+rVV10", "program": "our DFT code", "energy_above_hull_meV_per_atom": 133, "magnetic_order": "none"}, "run_times": {"this_property": ["Our DFT code, r²SCAN+rVV10 single point with density of states (76 atoms, 4×4×4 k-mesh, 648-point k-mesh for the density of states): 8.8 min on 16 vCPUs (AMD EPYC)."]}}